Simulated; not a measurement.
{"formula": "LaYZn2Ge2", "space_group": "P6_3/mmc", "property": "plasma frequency and Fermi velocity", "method": {"name": "r²SCAN", "program": "The DFT code and BoltzTraP2 26.3.1", "known_error": "In our tests on 28 metals, its plasma frequencies missed the measured ones by 13% in the median and were mostly too high, most of all in the magnets Fe and FeSn, at 1.7 and 2.6 times the measured."}, "notes": ["BoltzTraP2 interpolated the bands from 480 irreducible k-points. The sums over the Fermi surface are at 300 K, without spin–orbit coupling. The plasma frequency is Drude's, unscreened. All electrons are taken to have one mean free path λ, which isn't calculated. Correlations that make electrons heavier are left out."], "caution": "The crystal's structure or ground state is in some doubt; see the notes after the results.", "values": {"plasma_frequency_eV": 2.29, "rms_fermi_velocity_1e5_m_per_s": 3.25, "resistivity_times_mean_free_path_1e-16_ohm_m2": 33.5, "lowest_plasma_frequency_eV": 1.84, "highest_plasma_frequency_eV": 2.49, "resistivity_times_mean_free_path_along_best_axis_1e-16_ohm_m2": 28.1, "resistivity_times_mean_free_path_along_worst_axis_1e-16_ohm_m2": 54.7}, "structure": {"cell": {"a": 4.233, "c": 16.752}, "sites": [["La", "2b", 0, 0, 0.25], ["Y", "2a", 0, 0, 0], ["Zn", "4f", "1/3", "2/3", 0.132], ["Ge", "4f", "1/3", "2/3", 0.6112]], "relaxed_in": "r²SCAN", "starting_structure": "a calculated one from the Open Quantum Materials Database"}, "ground_state": {"method": "r²SCAN", "program": "dft", "energy_above_hull_meV_per_atom": 33, "magnetic_order": "none"}, "notes_on_the_results": {"notes": ["The plasma frequency is 2.49 eV in the ab plane and 1.84 along c, with a root mean square of 2.29. On their own k-mesh, these sums have 0.41 states per eV and atom at the Fermi level.", "The resistivity times λ is 28.1 × 10⁻¹⁶ Ω m² in the ab plane and 54.7 along c, with a harmonic mean of 33.5.", "The remaining notes are on the crystal's structure and ground state.", "The crystal lies 33 meV per atom above another structure of this formula, one from OQMD in space group P6_3/mmc too but with its atoms arranged differently."]}, "run_times": {"this_property": ["r²SCAN single point with band energies (12 atoms, 243 k-points, bands at 32 k-points): 18 s on 4 vCPUs (AMD EPYC).", "r²SCAN single point with band energies, 6 runs (12 atoms, 243 k-points): from 13 s (bands at 90 k-points) to 24 s (bands at 480 k-points) on 16 vCPUs (AMD EPYC), summing to 1.9 min.", "BoltzTraP2, band interpolation and Boltzmann transport, 4 runs (12 atoms, 8 bands): from 3 s (32 irreducible k-points) to 5 s (480 irreducible k-points) on 4 vCPUs (Intel Xeon), summing to 16 s.", "Together these used 33 vCPU-minutes."]}}